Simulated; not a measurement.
{"formula": "CsLiHgF4", "space_group": "P2_1/m", "property": "orbital make-up of the electronic states", "method": {"name": "r²SCAN, with Löwdin's projections of the states", "program": "our DFT code", "known_error": "In our tests on 61 crystals, our DFT code and VASP agreed within 0.05 eV on a centre and 1 point on a share nine times in ten, but another choice of orbitals often changes a share by 10 to 60% of itself, and typically moves a centre by 0.1 eV, or by 0.3 for an early metal's d and 0.7 for a metal's p."}, "notes": ["Our DFT code projects the states on free atoms' orbitals, made orthogonal by Löwdin's method, and our own script averages over energy, so counts and shares are approximate.", "A shell's centre is the mean energy of the middle 80% of its filled states, over all its element's atoms, and its marks are the means around their 10% and 90% points. Its count includes its share of the bonds, so a formally empty shell has one too.", "What a shell has below the lowest energy that is counted, as in the 2s bands of N, O and F, is left out, so its count can be short.", "Energies are from the valence-band top, and states are counted down to −12 eV, or −17 for Cs 5p and Hg 5d. A shell may have gaps between its marks, so its centre is a mean and needn't be a level. Weight in a distant band can pull a mark far out, and the centre too.", "The shares of the highest filled and the lowest empty state are means over any states that are degenerate with them. Those within 0.3 eV can differ, since a flatter band nearby can outweigh that state.", "The empty d shell of Cs isn't projected on, so the other atoms' shares take in part of that weight.", "These states are calculated without spin–orbit coupling, which would split Cs 5p and Hg 5d.", "The remaining notes are on the crystal's structure and ground state.", "The gap of a halide in r²SCAN is typically 25 to 35% too narrow, by our tests.", "With spin–orbit coupling a gap in r²SCAN is usually too narrow, so it needn't be nearer the real one than the gap without."], "caution": "Some of these results are doubtful; see the notes after them.", "structure": {"cell": {"a": 5.479, "b": 5.752, "c": 7.562, "beta": 98.24}, "sites": [["Cs", "2e", 0.2293, 0.25, 0.0844], ["Li", "2e", 0.345, 0.25, 0.6757], ["Hg", "2e", 0.8134, 0.25, 0.5412], ["F", "2e", 0.4107, 0.25, 0.4489], ["F", "2e", 0.6466, 0.25, 0.8136], ["F", "4f", 0.1224, 0.0099, 0.6913]], "relaxed_in": "r²SCAN", "starting_structure": "a calculated one from the Alexandria database"}, "values": {"filled_shells": {"Cs 5p": {"electrons_per_atom": 5.9, "centre_eV": -5.24, "lower_mark_eV": -5.6, "upper_mark_eV": -4.0}, "Hg 5d": {"electrons_per_atom": 9.9, "centre_eV": -3.51, "lower_mark_eV": -4.5, "upper_mark_eV": -0.7}, "F 2p": {"electrons_per_atom": 5.8, "centre_eV": -1.67, "lower_mark_eV": -3.9, "upper_mark_eV": -0.5}}, "shares_within_0.3_eV_of_the_valence_band_top_percent": {"F 2p": 72, "Hg 5d": 27, "the rest": 2}, "shares_within_0.3_eV_of_the_conduction_band_bottom_percent": {"F 2p": 20, "the rest": 80}, "shares_of_the_highest_filled_state_percent": {"F 2p": 70, "Hg 5d": 27, "the rest": 2}, "shares_of_the_lowest_empty_state_percent": {"F 2p": 18, "the rest": 82}}, "ground_state": {"method": "r²SCAN", "program": "our DFT code", "energy_above_hull_meV_per_atom": 60, "magnetic_order": "none"}, "notes_on_the_results": {"notes": ["The highest energy at which Cs 5p holds most of the states is −4.77 eV, and the next band begins 0.10 eV above that.", "The rest of the states lies in shells that aren't named, such as most elements' outer s, or in no orbital, as between the atoms. At the conduction-band bottom it is so large that the named shells are a poor description. Most metals' empty p shells aren't projected on, so their neighbours' counts and shares take in part of that weight."]}, "run_times": {"this_property": ["Our DFT code, r²SCAN single point with density of states (14 atoms, 100 k-points, 800-point k-mesh for the density of states): 13 s on 16 vCPUs (AMD EPYC)."]}}